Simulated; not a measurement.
{"series": "Guests making the same hops into vacancies of amorphous Ta₃₆Si₁₄N₅₀, in which only the guest changes", "guest": "Ag", "host": "amorphous Ta₃₆Si₁₄N₅₀", "what": "One Ag atom on a site of Ta, hopping into a vacancy of that site's element beside it. A real glass needn't diffuse by vacancies, which can close up, above all when it's warm.", "method": "Plane-wave PAW DFT in our DFT code, in neutral cells at the host's own lattice, with a Gaussian smearing of 0.1 eV and no vibrational terms. r²SCAN relaxed the atoms to about 0.025 eV/Å, and ran climbing-image elastic bands to 0.06, at the one k-point (¼, ¼, ¼) and without the program's default test that a top has only one unstable direction. Its energies are single points with a search for lower electronic states, on a shifted 2×2×2 mesh, with a smooth cutoff centred on 510 eV, and are extrapolated to no smearing. PBEsol and RPBE have the same structures, scaled to the host's volume in that functional, with no relaxation or search of their own, so a very low barrier can come out negative. They start from r²SCAN's state, or for a foreign guest from V to Ni afresh, with a moment on it.", "search": "The learned potential PET-MAD-S 1.6 tried 24 random vacancies, each with up to three of its nearest like atoms. 20 stayed open at both ends of a hop with a barrier, and each took its easiest such hop. r²SCAN ran 12 of them for the host's own atom, and these are among those that it confirmed. So they aren't a fair sample of all its sites, and probably favour that atom over a guest. A guest starts from that atom's band. The potential also relaxed three bowed paths for it, and r²SCAN ran the lowest that went another way, if that was about as low. Other neighbours' hops, and the vacancy's way back round the guest, weren't tried.", "definitions": "The substitution energy is that of exchanging a host atom for the guest, with both elements as reservoirs. It and the binding count from any lower state to which the host relaxed once its atom was put back (host_settled_by_eV). A vacancy's formation energy is against its own element too. The binding is positive where the guest makes the vacancy cheaper to form. The barrier is the path's top over its start. The activation over the host's own atom is the guest's barrier, less that atom's on the same hop and less the binding. An element's reference is its crystal, relaxed in each functional: face-centred cubic Ag; body-centred cubic Ta. A rate is (kT/h) exp(−barrier/kT), with that prefactor assumed, for a guest that is already at the start. It ignores the hop back, and so is no rate of diffusion. Neighbours lie within 0.45 Å of the sum of the two covalent radii. Charges and volumes are Bader's, and are null where the program warned of unstable basins at or beside the guest, and for Be, whose charges proved erratic. Moments are Hirshfeld's, and in a host that is otherwise no magnet a small one on the cell alone may be an artefact. atoms_near lists those within 3.6 Å of the guest, by their x, y and z from it in Å. band is at the one k-point, and gives each image's distance of the guest from its start in Å, and its energy in eV. Of the other bands, an unfinished one was usually stopped as too high, so its top is no saddle, and one to no well ends under 0.05 eV below its top. band's_warnings are the program's own codes. estimated_change_at_a_relaxed_volume_eV comes from the pressures and the bulk modulus, and isn't included in any value.", "lab_check": "This sort of host hasn't been checked. In metallic glasses, changes between guests in the main method's mean activation over the host's own atom missed those in measured activation energies of diffusion by 105% of their size.", "known_errors": "Sites differ, and one guest's barriers in one host scatter by a median 60% of their mean. A missed path leaves a barrier too high. Twice as many bowed paths from another seed moved 48 barriers by a mean of 0.000 eV (0.0% of their mean size). Going from the one k-point to the mesh moved 1309 barriers of voids and vacancies by a mean of 0.05 eV (5% of their mean size), and a 3×3×3 mesh then moved 16 voids' barriers by a mean of 0.02 eV (1% of their mean size). VASP's r²SCAN, on the same structures, differed from 23 barriers by a mean of 0.005 eV (0.5% of their mean size). The test of a top's order left 13 voids' barriers unchanged, 12 of them in metallic glasses. Three more, in trial cells of nitrides, gave no comparison, as the repeat found a lower start. No larger cell was tried.", "the_host": {"cells": "3 periodic cells with no surface, chosen from four or five for a low energy and no strong Bragg peak, though so small a cell can be partly ordered or demixed. Learned potentials quenched them from the melt (NEP89, under 1 GPa, at about 500 K/ps; PET-MAD-S 1.6 at about 200 K/ps), with springs to keep hot anions from pairing. The learned PET-MAD-S 1.6 annealed each briefly and kept whichever of 320 or more local disturbances, swaps of unlike atoms among them, lowered it, and r²SCAN relaxed it to about zero stress. Such a glass can still settle further, and a deposited film can be more porous, less pure or crystalline.", "atoms_in_a_cell": {"N": 56, "Si": 16, "Ta": 40}, "in_r²SCAN_without_spin": {"density_g_cm3": 10.23, "one_cell's_rough_bulk_modulus_GPa": 190, "states_at_the_Fermi_level_per_eV_and_atom": 0.2}}, "over_the_hops": {"on_Ta_sites": {"substitution_energy_eV": {"count": 1, "mean": {"r²SCAN": 2.58, "PBEsol": 2.81, "RPBE": 2.49}, "methods'_agreement_beyond_0.05_eV": {"on_each_member's_sign": {"agree": 1, "disagree": 0}}}, "binding_to_the_vacancy_eV": null, "barrier_eV": null, "activation_over_the_host's_own_atom_eV": null}}, "hops": [{"hop": 1, "cell": 2, "between_sites_of": "Ta", "no_barrier": "From both sites the guest relaxed to within 1 Å of one place, so it makes no hop between them.", "no_binding": "The guest's places with and without the vacancy are 1.5 Å apart, so the difference between two sites might count as binding.", "doubts": ["At the start, the guest lies over 1 Å from its place in the hop of the host's own atom."], "substitution_energy_eV": {"r²SCAN": 2.58, "PBEsol": 2.81, "RPBE": 2.49}, "barrier_of_the_host's_own_atom_eV": {"r²SCAN": 1.01, "PBEsol": 0.99, "RPBE": 1.01}, "vacancy's_formation_energy_with_no_guest_eV": {"r²SCAN": 2.25, "PBEsol": 2.56, "RPBE": 1.8}, "in_r²SCAN": {"with_no_vacancy": {"distance_from_the_site_Å": 0.2, "neighbours": {"N": {"count": 5, "shortest_Å": 2.28, "mean_Å": 2.36}, "Ta": {"count": 8, "shortest_Å": 2.73, "mean_Å": 3.11}}, "charge_e": 0.38, "volume_Å³": 14.7, "moment_μB": 0.0}, "at_the_start": {"neighbours": {"N": {"count": 3, "shortest_Å": 2.18, "mean_Å": 2.33}, "Si": {"count": 1, "shortest_Å": 2.89, "mean_Å": 2.89}, "Ta": {"count": 3, "shortest_Å": 3.05, "mean_Å": 3.07}}, "charge_e": 0.52, "volume_Å³": 17.8, "moment_μB": 0.0, "atoms_near": "N -1.41 1.34 0.98; N 1.67 -1.46 0.00; N -1.17 -1.09 -2.02; N -0.69 -2.44 0.83; N 1.89 0.86 1.94; Si 0.66 -2.80 -0.16; Ta 2.18 2.12 -0.14; Ta -2.99 0.73 -0.04; Ta 2.99 -0.37 0.67; N 0.49 3.14 0.09; Si -1.22 2.99 0.33; N -0.58 1.74 -2.80; N -0.46 0.05 3.45"}}}], "run_times": ["r²SCAN relaxations and elastic bands in our DFT code, for a hop into a vacancy, 2 runs (111 atoms): 18 to 35 s each on one H200.", "searches for lower electronic states, and single points in r²SCAN, PBEsol and RPBE, in our DFT code, 5 runs (111 to 112 atoms): 35 to 115 s each on one H200.", "a search for paths on the learned potential PET-MAD-S 1.6 (111 atoms): 132 s on 4 vCPUs (AMD EPYC).", "r²SCAN relaxations in our DFT code, of a guest on the host's site (112 atoms): 302 s on 8 vCPUs (Intel Xeon).", "r²SCAN relaxation of an element's crystal in our DFT code, 2 runs (1 atoms): 8 to 11 s each on 8 vCPUs (AMD EPYC).", "PBEsol relaxation of an element's crystal in our DFT code, 2 runs (1 atoms): 6 to 8 s each on 8 vCPUs (AMD EPYC).", "RPBE relaxation of an element's crystal in our DFT code, 2 runs (1 atoms): 7 to 9 s each on 8 vCPUs (AMD EPYC).", "searches for lower electronic states, and single points in r²SCAN, PBEsol and RPBE, in our DFT code (112 atoms): 43 s on one H100."]}